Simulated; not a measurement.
{"formula": "BaIn2O4", "space_group": "P2_1/c", "property": "point defect", "of": {"defect": "interstitial O"}, "method": {"name": "r²SCAN supercell at one k-point, searched from several starting structures in PBEsol, corrected for its size, and set against HSE06's band edges, with the energies of the states that are stable or nearly so from a larger supercell of 224 atoms", "program": "VASP 6.6.1, with our DFT code for the band edges and the permittivity, and pydefect 0.10.1 for the correction", "known_error": "This sort of defect wasn't checked systematically, but donors' levels deeper than 0.1 eV were 0.4 eV from measured ones on average, and anion vacancies' 0.6 eV; formation energies were 0.5 eV off for Schottky and Frenkel pairs, nearly all in halides, and a like calculation of neutral oxygen vacancies was 0.8 eV off; those tests had no larger supercell."}, "notes": ["Charges from 0 to −2 were calculated, in a supercell of 112 atoms whose images lie 11.7 Å apart. There, at one mean-value k-point, away from Γ, VASP relaxed 67 defect structures with PBEsol, and then, with r²SCAN, the best at each charge that the defect held. A relaxation stops, often at its first step in the second functional, once it is predicted to gain under 4 meV more in the first or 8 meV in the second, and that gain is counted. One that runs out of steps may have up to 50 meV left. The size correction (after Kumagai and Oba) uses a static permittivity of 16 to 33 by axis.", "The remaining notes are on the crystal's structure and ground state.", "The gap of an oxide of Zn, Cd, In or tetravalent Sn in r²SCAN is often half the real one."], "caution": "The crystal's structure or ground state is in some doubt; see the notes after the results.", "structure": {"cell": {"a": 10.424, "b": 5.847, "c": 14.478, "beta": 110.06}, "sites": [["Ba", "4e", 0.0799, 0.2438, 0.4384], ["Ba", "4e", 0.2461, 0.7436, 0.3092], ["In", "4e", 0.0821, 0.2433, 0.1864], ["In", "4e", 0.2729, 0.7496, 0.5701], ["In", "4e", 0.3784, 0.2457, 0.6929], ["In", "4e", 0.4445, 0.2462, 0.4462], ["O", "4e", 0.0089, 0.0175, 0.2677], ["O", "4e", 0.0914, 0.6948, 0.4463], ["O", "4e", 0.1881, 0.0419, 0.6149], ["O", "4e", 0.2155, 0.5069, 0.6543], ["O", "4e", 0.2833, 0.2025, 0.8168], ["O", "4e", 0.367, 0.5755, 0.9803], ["O", "4e", 0.419, 0.0523, 0.065], ["O", "4e", 0.4614, 0.5958, 0.1917]], "relaxed_in": "r²SCAN", "starting_structure": "a calculated one from the Materials Project"}, "values": {"host_band_gap_eV": 2.71, "stable_charges": [0, -2], "further_charges_may_be_stable": true, "transition_levels": [{"charges": "0/-2", "above_valence_band_eV": 1.82, "below_conduction_band_eV": 0.88}], "formation_energy_with_fermi_level_at_valence_band_top_eV": {"0": 1.71, "-1": 3.62, "-2": 5.35}, "formation_energy_with_fermi_level_in_mid_gap_eV": 1.71, "growth_for_these_energies": {"favours_the_defect": "most", "chemical_potentials_from_elements_at_0_K_eV": {"O": -1.1}, "in_equilibrium_with": ["O₂ gas at 1000 K and 1 bar"]}, "opposite_growth": {"chemical_potentials_from_elements_at_0_K_eV": {"O": -3.07}, "in_equilibrium_with": ["solid In₂O₃ from the Materials Project", "solid InO from Alexandria"], "adds_to_formation_energy_eV": 1.97}, "capture_of_a_carrier": {"charge_before": -2, "captures": "hole", "zero_phonon_line_eV": 1.73, "relaxation_energy_eV": 0.94, "mean_phonon_energy_meV": 24, "huang_rhys_factor": 39.9, "classical_barrier_to_nonradiative_capture_eV": 0.16, "emission_peak_if_radiative_eV": 0.78, "emission_width_at_300_K_eV": 0.54}}, "ground_state": {"method": "r²SCAN", "program": "our DFT code", "energy_above_hull_meV_per_atom": 20, "magnetic_order": "none"}, "notes_on_the_results": {"notes": ["Aligned by the mean electrostatic potential, HSE06's valence-band top lies 0.72 eV below r²SCAN's, and its conduction-band bottom 0.16 eV above r²SCAN's, whose gap is 1.83 eV with the supercell's settings. Unless it is said below, a deep level stays put while those edges move, so its depth changes by that edge's shift.", "With r²SCAN, VASP also relaxed the states that are stable or nearly so in a larger supercell, of 224 atoms whose images lie 14.7 Å apart, and corrected them likewise. That changed their energies by 0.00 eV at 0, −0.04 eV at −1 and −0.08 eV at −2. The results include those changes, while the structures, the relaxation that follows a capture and any other state's energy are the first cell's. Counting from the valence-band top, the first cell alone gave (0/−2) at 1.86 eV.", "The level (0/−2) takes more than one electron at once, but there the charge −1 lies 0.10 eV higher, so near that a negative U isn't shown.", "At a charge of −2, it has 2 In at 2.06 to 2.10 Å and 2 Ba at 2.49 to 2.58 Å, and one O atom has moved 0.9 Å away from it. At a charge of 0, it has 1 O at 1.52 Å.", "From its element at 0 K, whatever else that would form, it costs 1.10 eV less.", "At a charge of −2 the defect can capture a hole from the valence-band top, which frees 1.73 eV. The atoms then move, by 5.0 amu^½ Å in mass-weighted distance, and give 0.94 eV to phonons, so the emission peaks at 0.78 eV. Of that relaxation, 0.27 eV is the correction for the cell's size, mostly for the ions' polarisation beyond it. The motion and its forces are only those within the cell. By the forces that set off that motion, the phonons' mean energy is 24 meV, and so the Huang–Rhys factor is 40. That makes the band 0.35 eV wide at half its height in the cold, and 0.54 eV at 300 K. The two states' parabolas cross 0.16 eV up, which is the classical barrier to capture without light. Any error in HSE06's gap passes into these energies. This capture is at the level (−1/−2), 1.73 eV above the valence-band top and 0.98 eV below the conduction-band bottom. That isn't among the levels above, since the state at a charge of −1 misses being stable by 0.10 eV where it comes nearest. In that state, with one unpaired electron and 87% of the atoms' spin on two O, it has 2 In at 2.12 to 2.15 Å, 1 O at 2.17 Å and 2 Ba at 2.63 to 2.77 Å, and one O atom has moved 0.8 Å away from it. Stiff modes rule the phonons' mean energy, so the Huang–Rhys factor is a lower bound. The hole is taken from its band's edge, though by this method it first traps itself in this crystal, by 0.39 eV, which would lower the zero-phonon line by as much. In our tests in GaN, this method's emission peaks were 0.15 to 0.9 eV too low.", "No run was made at a positive charge, since the search stops where PBEsol shows no level of the defect's own for more holes, so such a state isn't ruled out.", "O₂ is taken as no richer than at 1000 K and 1 bar, and all else is at 0 K. With the Fermi level less than 0.03 eV below the conduction-band bottom its energy is below zero, so it would form until it had pushed the Fermi level back.", "Each charge's spin was chosen at a k-point that splits degenerate levels, and in PBEsol unless another came close there, so a higher one may be the true one. Only its likeliest places were calculated, so a lower one may have been missed. Only the nearest neighbours are listed, so longer bonds may be left out. HSE06 often makes so wide a gap too narrow, by a few tenths of an eV or, in the widest, by over 2 eV, so levels may lie further from one edge or both than is given, and one just inside the true gap may be missed. The edges' error also passes into the formation energies of charged states, and of those with a shallow or localised carrier.", "The remaining notes are on the crystal's structure and ground state.", "The crystal lies 20 meV per atom above another structure of this formula, one from OQMD in space group P2_1/m."]}, "run_times": {"this_property": ["Our DFT code, r²SCAN single point (56 atoms, 12 k-points): 59 s on 4 vCPUs (Intel Xeon Platinum 8124M).", "Our DFT code, HSE06 single point with band energies (56 atoms, 12 k-points, bands at 7 k-points): 13 min on 32 vCPUs (Intel Xeon).", "Our DFT code, r²SCAN single point with band energies (56 atoms, 30 k-points, bands at 4 k-points): 38 s on 4 vCPUs (Intel Xeon 6975P-C).", "Our DFT code, r²SCAN DFPT Γ-point phonons, permittivity and Born charges with their ground state (56 atoms, 18 k-points, further k-points of its own for the field's response): 10 min on 16 vCPUs (AMD EPYC).", "pydefect, finite-size charge corrections, 40 runs: 2 to 4 s each on 4 vCPUs, summing to 93 s.", "Its runs, timed or not, include those on the perfect crystal, and any on an element, but not those behind its hull of competing phases."]}}